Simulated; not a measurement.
{"material": "amorphous SiO₂/largely crystalline HfO₂ with an oxide layer of 75% Nb and 25% Th", "family": "dipole layers between amorphous silica and largely crystalline hafnia", "design": {"dopant": "Nb", "codopant": "Th", "share": 25}, "added_cations_1e14_per_cm2": {"Nb": 5.44, "Th": 1.81}, "method": "Learned potentials made this structure. NEP89 quenched the two films, and PET-MAD relaxed them, and then, with every mass set to 25 u, melted the middle of the stack at 5000 K, held it at 3200 K for 4.5 ps, cooled it to 1400 K in 9 ps and then to 100 K, and relaxed it. r²SCAN at 500 eV (PAW, Γ point, dipole correction) then relaxed it for up to 12 steps, towards 0.12 eV/Å. Atoms tagged 0 stayed where the potentials put them, and those tagged 2 moved as one body. The undoped stacks' and crystalline oxides' values were calculated beforehand in the DFT code, with the same PAW files. A threshold shift is the vacuum step of a blank, which is the same stack with a layer of HfO₂, less this stack's.", "check_against_measurements": "This method missed its check: for six elements, differences between mean shifts were 0.32 V off, where 0.25 was allowed and predicting no change gives 0.44. That supports a large change's direction, and not its size. The other quantities are unchecked. No measured shift was compared for Nb. No measured shift was compared for Th.", "limits": "There is no silicon channel, gate metal or fixed charge, and the layer was put at the interface by hand. The potentials have no explicit long-range electrostatics. PET-MAD's energies favour large dipoles more than r²SCAN's do, so it probably exaggerates differences between layers. The slab's free faces can set its gap. The melt's height is fixed by an assumed volume for each oxide, which the added thickness mostly repeats.", "note": "This is one small glass. Its step scatters from glass to glass by 0.6 to 1.2 V, depending on the layer, so only the mean of many is a prediction. A state's shares are as the DFT code divides it among the atoms, and another division would give other shares.", "zero_of_the_shifts": "The blank only adds HfO₂ to HfO₂, which should shift nothing, yet its vacuum step lies 0.26 ± 0.05 V from that of the stack with no layer, for an unknown cause. So the zero of these shifts is unsure by about that much, and those from the blank were mostly more negative than the measured ones. This layer's mean shift is negative from the blank and positive from the stack with no layer, so the calculation doesn't show which way it moves a threshold.", "threshold_shift_of_all_cells_V": {"mean": -0.131, "standard_error": 0.058, "cells": 126, "mean_from_the_stack_with_no_layer": 0.15}, "r2SCAN": {"vacuum_step_hafnia_less_silica_eV": -1.763, "slab_gap_eV": 3.358, "highest_filled_state_shares": {"O": 0.96, "Si": 0.0, "Hf": 0.03, "Th": 0.0, "Nb": 0.01}, "lowest_empty_state_shares": {"O": 0.32, "Si": 0.01, "Hf": 0.01, "Th": 0.01, "Nb": 0.65}, "threshold_shift_V": 0.262, "largest_force_left_eV_per_angstrom": 0.096, "dopants": {"Nb": {"effective_coordination_number": 4.61, "oxygen_bond_angstrom": 1.912, "share_of_its_oxygens_on_Si": 0.46, "share_of_its_oxygens_on_Hf": 0.42}, "Th": {"effective_coordination_number": 5.89, "oxygen_bond_angstrom": 2.356, "share_of_its_oxygens_on_Si": 0.67, "share_of_its_oxygens_on_Hf": 0.25}}, "Si_O_Si_bridges": 38, "oxygens_on_one_Si": 20, "O_O_bonds": 0}, "structure_from_the_learned_potentials": {"cell_angstrom": [10.5, 10.5, 30.0], "elements": "O Si O O O O Si O O O Si O O O Si O O Si O Si O Si O O O Si O Si Si O Si Si O O O O Si O O O O O Si O O O O O Si Si Si Si O O O O O O O O Si O O Si Si Si O O Si O Si O O Hf O Hf Hf Hf Hf O Hf O Hf Hf O O Hf O Hf O Hf O Hf O O Hf O O O Hf O Hf O O O O O O O O O O Hf O O O O O O O O O O O Hf Hf Hf O Hf O O Hf O O O O Hf O Hf O Hf O O O O O O O O O O O Th Nb O Nb O Nb O O O O Th Nb O Nb Nb O O O O", "tags": "010100001001101001000101011101000010001111011110110101011011111010010011112211221221121212112222111112212221122121222111122212211112121112222121111111111111111111111111111", "positions_angstrom": [[2.121, 7.28, 5.344], [6.658, 8.557, 10.038], [10.264, 1.556, 8.079], [8.862, 1.641, 16.26], [2.691, 8.242, 7.833], [8.355, 8.876, 6.898], [4.831, 10.38, 6.228], [0.05, 10.174, 6.118], [2.256, 4.767, 10.646], [6.27, 8.581, 8.466], [0.687, 0.964, 6.855], [1.155, 10.323, 11.049], [1.375, 2.452, 10.05], [10.127, 7.461, 5.715], [0.134, 9.914, 12.263], [0.096, 8.623, 8.131], [5.405, 4.219, 6.494], [5.426, 5.854, 10.278], [1.073, 3.748, 7.684], [0.381, 2.865, 8.838], [3.674, 9.359, 5.649], [9.394, 4.447, 11.117], [3.021, 3.514, 5.821], [5.835, 9.575, 11.046], [0.8, 4.905, 5.36], [9.73, 4.967, 17.285], [10.484, 6.388, 16.874], [10.39, 2.262, 16.098], [0.868, 6.426, 5.928], [8.109, 3.822, 11.869], [1.425, 3.586, 6.108], [3.498, 0.993, 8.45], [4.831, 1.484, 5.754], [4.603, 10.494, 7.82], [6.603, 1.83, 11.522], [6.742, 6.724, 6.737], [9.913, 8.779, 6.668], [4.023, 2.496, 8.052], [3.416, 0.594, 10.002], [0.189, 3.951, 11.99], [3.541, 1.701, 17.467], [7.998, 7.522, 13.386], [6.857, 8.356, 6.98], [4.062, 6.52, 10.777], [1.049, 10.208, 13.584], [9.717, 3.816, 9.622], [6.566, 7.0, 10.513], [1.055, 6.288, 7.546], [2.473, 6.352, 10.99], [9.409, 6.978, 12.683], [1.317, 7.613, 8.436], [6.548, 3.424, 11.984], [0.813, 2.128, 5.705], [9.257, 0.308, 12.108], [2.126, 0.716, 7.598], [0.778, 2.198, 14.737], [10.2, 3.891, 16.138], [6.137, 9.443, 5.984], [9.272, 6.067, 11.296], [1.54, 7.21, 9.97], [2.786, 10.271, 11.242], [6.667, 0.727, 18.409], [5.742, 4.447, 11.026], [5.452, 5.758, 7.107], [4.656, 3.95, 14.463], [3.242, 7.932, 6.316], [4.287, 6.706, 6.5], [3.146, 8.776, 11.672], [4.372, 2.923, 6.509], [5.309, 5.519, 8.714], [1.614, 3.45, 11.307], [8.074, 9.325, 10.364], [8.78, 2.274, 19.275], [3.655, 3.637, 17.455], [2.569, 3.39, 22.635], [4.319, 4.804, 23.121], [2.617, 8.881, 20.295], [9.852, 3.673, 20.473], [4.319, 10.051, 23.134], [6.074, 5.916, 22.841], [6.012, 7.344, 20.727], [9.568, 3.386, 22.639], [0.819, 4.801, 23.121], [2.561, 2.121, 20.663], [5.176, 4.355, 15.992], [2.569, 0.664, 22.838], [9.251, 8.759, 20.52], [4.318, 8.677, 24.606], [6.257, 5.325, 17.53], [7.815, 3.428, 24.594], [2.272, 0.259, 17.544], [5.568, 3.595, 18.421], [9.57, 2.135, 24.223], [2.568, 8.638, 22.651], [4.316, 3.432, 24.592], [0.82, 10.05, 23.134], [5.959, 9.723, 16.089], [7.789, 10.199, 20.973], [0.929, 4.962, 21.023], [2.261, 6.732, 17.096], [5.001, 1.962, 20.513], [7.821, 4.802, 23.124], [0.819, 6.236, 24.652], [1.028, 8.912, 17.148], [4.32, 0.993, 24.651], [6.066, 3.392, 22.637], [6.067, 8.639, 22.651], [6.272, 5.797, 19.507], [2.708, 3.594, 19.332], [0.82, 0.992, 24.653], [0.822, 3.43, 24.592], [3.768, 7.865, 16.324], [2.57, 7.383, 24.23], [10.234, 4.517, 18.711], [7.825, 6.236, 24.654], [9.569, 0.659, 22.843], [6.071, 0.664, 22.84], [4.365, 4.717, 21.065], [8.132, 5.06, 17.167], [9.286, 9.921, 18.538], [3.588, 9.307, 18.384], [9.57, 5.914, 22.836], [9.567, 8.635, 22.65], [4.319, 6.237, 24.65], [5.99, 3.785, 20.398], [7.818, 10.049, 23.136], [6.07, 2.14, 24.222], [3.886, 7.256, 20.726], [2.721, 5.62, 20.122], [7.883, 4.247, 20.985], [1.843, 7.212, 19.158], [2.57, 2.14, 24.22], [4.302, 9.903, 21.061], [2.568, 5.916, 22.836], [3.716, 5.11, 13.917], [0.712, 9.282, 20.931], [5.954, 0.207, 20.256], [7.82, 0.99, 24.656], [9.571, 7.382, 24.23], [0.82, 8.677, 24.606], [6.071, 7.385, 24.232], [10.039, 6.014, 13.792], [7.815, 8.676, 24.608], [9.341, 7.5, 18.932], [2.279, 0.452, 19.623], [3.357, 0.522, 12.634], [0.639, 1.485, 17.298], [2.796, 0.059, 15.439], [6.003, 8.755, 19.262], [2.034, 6.567, 12.53], [8.534, 8.572, 15.984], [3.75, 5.714, 18.222], [1.399, 4.911, 14.197], [9.801, 8.225, 17.307], [5.359, 7.918, 14.088], [6.968, 8.57, 14.596], [7.06, 10.122, 13.544], [2.438, 1.3, 14.082], [7.912, 7.434, 21.106], [10.217, 8.342, 12.317], [2.238, 4.747, 16.458], [6.258, 7.213, 16.874], [3.064, 8.268, 13.866], [8.448, 1.028, 18.041], [5.896, 3.511, 13.477], [7.37, 0.095, 11.732], [5.176, 8.682, 17.348], [1.787, 7.002, 15.096], [0.66, 2.222, 20.827], [2.294, 2.892, 12.631], [3.686, 2.638, 14.82]]}, "structure_after_r2SCAN": {"cell_angstrom": [10.5, 10.5, 30.0], "elements": "O Si O O O O Si O O O Si O O O Si O O Si O Si O Si O O O Si O Si Si O Si Si O O O O Si O O O O O Si O O O O O Si Si Si Si O O O O O O O O Si O O Si Si Si O O Si O Si O O Hf O Hf Hf Hf Hf O Hf O Hf Hf O O Hf O Hf O Hf O Hf O O Hf O O O Hf O Hf O O O O O O O O O O Hf O O O O O O O O O O O Hf Hf Hf O Hf O O Hf O O O O Hf O Hf O Hf O O O O O O O O O O O Th Nb O Nb O Nb O O O O Th Nb O Nb Nb O O O O", "tags": "010100001001101001000101011101000010001111011110110101011011111010010011112211221221121212112222111112212221122121222111122212211112121112222121111111111111111111111111111", "positions_angstrom": [[2.121, 7.28, 5.344], [6.744, 8.55, 10.014], [10.264, 1.556, 8.079], [8.987, 1.574, 16.074], [2.691, 8.242, 7.833], [8.355, 8.876, 6.898], [4.831, 10.38, 6.228], [0.05, 10.174, 6.118], [2.4, 4.725, 10.567], [6.27, 8.581, 8.466], [0.687, 0.964, 6.855], [1.261, 10.305, 10.987], [1.42, 2.428, 9.998], [10.127, 7.461, 5.715], [0.246, 9.909, 12.206], [0.096, 8.623, 8.131], [5.405, 4.219, 6.494], [5.534, 5.849, 10.264], [1.073, 3.748, 7.684], [0.381, 2.865, 8.838], [3.674, 9.359, 5.649], [9.507, 4.454, 11.118], [3.021, 3.514, 5.821], [5.949, 9.573, 11.039], [0.8, 4.905, 5.36], [9.889, 4.922, 17.151], [10.639, 6.33, 16.727], [10.508, 2.201, 15.947], [0.868, 6.426, 5.928], [8.257, 3.853, 11.941], [1.425, 3.586, 6.108], [3.498, 0.993, 8.45], [4.831, 1.484, 5.754], [4.603, 10.494, 7.82], [6.772, 1.853, 11.418], [6.742, 6.724, 6.737], [9.913, 8.779, 6.668], [4.023, 2.496, 8.052], [3.5, 0.632, 10.004], [0.341, 3.958, 11.935], [3.688, 1.656, 17.369], [8.126, 7.508, 13.267], [6.857, 8.356, 6.98], [4.178, 6.489, 10.82], [1.163, 10.225, 13.515], [9.736, 3.795, 9.626], [6.676, 6.99, 10.481], [1.055, 6.288, 7.546], [2.578, 6.313, 10.932], [9.552, 6.97, 12.615], [1.317, 7.613, 8.436], [6.702, 3.416, 11.931], [0.813, 2.128, 5.705], [9.38, 0.301, 12.04], [2.126, 0.716, 7.598], [0.89, 2.156, 14.588], [10.344, 3.828, 16.016], [6.137, 9.443, 5.984], [9.41, 6.075, 11.227], [1.609, 7.164, 9.945], [2.884, 10.238, 11.188], [6.826, 0.647, 18.252], [5.92, 4.44, 10.964], [5.452, 5.758, 7.107], [4.768, 3.952, 14.352], [3.242, 7.932, 6.316], [4.287, 6.706, 6.5], [3.243, 8.733, 11.554], [4.372, 2.923, 6.509], [5.309, 5.519, 8.714], [1.744, 3.419, 11.231], [8.172, 9.304, 10.3], [8.949, 2.212, 19.09], [3.825, 3.583, 17.294], [2.746, 3.324, 22.47], [4.496, 4.738, 22.956], [2.787, 8.818, 20.146], [10.024, 3.591, 20.307], [4.496, 9.985, 22.969], [6.251, 5.85, 22.675], [6.18, 7.263, 20.581], [9.745, 3.32, 22.474], [0.996, 4.736, 22.956], [2.738, 2.058, 20.505], [5.329, 4.371, 15.855], [2.746, 0.598, 22.673], [9.421, 8.696, 20.348], [4.495, 8.612, 24.441], [6.419, 5.302, 17.38], [7.992, 3.363, 24.428], [2.418, 0.219, 17.412], [5.736, 3.552, 18.252], [9.747, 2.07, 24.057], [2.745, 8.572, 22.486], [4.493, 3.366, 24.426], [0.997, 9.984, 22.969], [6.112, 9.709, 15.968], [7.97, 10.151, 20.814], [1.103, 4.889, 20.87], [2.446, 6.698, 16.973], [5.194, 1.901, 20.345], [7.998, 4.736, 22.959], [0.996, 6.17, 24.486], [1.222, 8.852, 17.026], [4.497, 0.927, 24.486], [6.243, 3.326, 22.472], [6.244, 8.573, 22.486], [6.454, 5.736, 19.359], [2.887, 3.542, 19.185], [0.997, 0.926, 24.487], [0.999, 3.364, 24.426], [3.962, 7.8, 16.199], [2.747, 7.317, 24.065], [10.412, 4.463, 18.567], [8.002, 6.17, 24.489], [9.746, 0.593, 22.678], [6.248, 0.598, 22.675], [4.552, 4.659, 20.905], [8.293, 5.024, 17.029], [9.459, 9.866, 18.368], [3.755, 9.264, 18.239], [9.748, 5.848, 22.671], [9.744, 8.57, 22.484], [4.496, 6.171, 24.485], [6.165, 3.724, 20.226], [7.995, 9.984, 22.971], [6.247, 2.074, 24.056], [4.064, 7.198, 20.579], [2.895, 5.554, 19.97], [8.06, 4.178, 20.821], [2.011, 7.15, 19.033], [2.747, 2.074, 24.055], [4.476, 9.85, 20.904], [2.745, 5.85, 22.67], [3.845, 5.121, 13.796], [0.882, 9.228, 20.772], [6.131, 0.143, 20.101], [7.997, 0.925, 24.491], [9.748, 7.316, 24.065], [0.997, 8.611, 24.441], [6.248, 7.319, 24.066], [10.161, 5.999, 13.727], [7.992, 8.61, 24.442], [9.509, 7.437, 18.772], [2.433, 0.387, 19.486], [3.49, 0.444, 12.586], [0.764, 1.422, 17.144], [2.96, 0.037, 15.354], [6.168, 8.685, 19.128], [2.11, 6.526, 12.459], [8.714, 8.571, 15.849], [3.94, 5.67, 18.087], [1.521, 4.871, 14.125], [9.984, 8.175, 17.152], [5.538, 7.898, 13.964], [7.13, 8.56, 14.488], [7.199, 10.142, 13.475], [2.569, 1.264, 13.998], [8.077, 7.392, 20.959], [10.357, 8.336, 12.265], [2.384, 4.716, 16.353], [6.45, 7.193, 16.729], [3.243, 8.186, 13.737], [8.6, 0.958, 17.86], [6.003, 3.474, 13.399], [7.495, 0.102, 11.66], [5.35, 8.648, 17.22], [1.947, 6.968, 14.992], [0.842, 2.159, 20.678], [2.438, 2.818, 12.528], [3.773, 2.674, 14.772]]}, "run_times": ["melt and quench of 2 cells with the learned potential PET-MAD, 64 runs (171 atoms): 2,318 to 5,538 s each on 4 vCPUs (AMD EPYC, Intel Xeon).", "r²SCAN relaxation, 128 runs (171 atoms): 137 to 704 s each on 16 vCPUs (AMD EPYC, Intel Xeon).", "HSE06 single point, 4 runs (171 atoms): 494 to 1,164 s each on 16 vCPUs (AMD EPYC, Intel Xeon)."]}